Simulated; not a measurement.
{"formula": "V3GaC", "space_group": "Cmcm", "property": "plasma frequency and Fermi velocity", "method": {"name": "r²SCAN", "program": "The DFT code and BoltzTraP2 26.3.1", "known_error": "In our tests on 28 metals, its plasma frequencies missed the measured ones by 13% in the median and were mostly too high, most of all in the magnets Fe and FeSn, at 1.7 and 2.6 times the measured."}, "notes": ["BoltzTraP2 interpolated the bands from 306 irreducible k-points. The sums over the Fermi surface are at 300 K, without spin–orbit coupling. The plasma frequency is Drude's, unscreened. All electrons are taken to have one mean free path λ, which isn't calculated. Correlations that make electrons heavier are left out."], "values": {"plasma_frequency_eV": 2.65, "rms_fermi_velocity_1e5_m_per_s": 2.46, "resistivity_times_mean_free_path_1e-16_ohm_m2": 18.7, "lowest_plasma_frequency_eV": 2.05, "highest_plasma_frequency_eV": 2.94, "resistivity_times_mean_free_path_along_best_axis_1e-16_ohm_m2": 15.5, "resistivity_times_mean_free_path_along_worst_axis_1e-16_ohm_m2": 28.3}, "structure": {"cell": {"a": 2.971, "b": 10.171, "c": 7.938}, "sites": [["V", "4c", 0, 0.0395, 0.25], ["V", "8f", 0, 0.3719, 0.041], ["Ga", "4c", 0, 0.7456, 0.25], ["C", "4a", 0, 0, 0]], "relaxed_in": "r²SCAN", "starting_structure": "a calculated one from the Alexandria database"}, "ground_state": {"method": "r²SCAN", "program": "dft", "energy_above_hull_meV_per_atom": 15, "magnetic_order": "none"}, "notes_on_the_results": {"notes": ["The plasma frequency is 2.94 eV along c, 2.85 along a and 2.05 along b, with a root mean square of 2.65.", "The resistivity times λ is 15.5 × 10⁻¹⁶ Ω m² along c, 16.5 along a and 28.3 along b, with a harmonic mean of 18.7."]}, "run_times": {"this_property": ["r²SCAN single point with band energies, 3 runs (10 atoms, 432 k-points): from 11 s (bands at 306 k-points) to 12 s (bands at 320 k-points) on 16 vCPUs (AMD EPYC), summing to 35 s.", "BoltzTraP2, band interpolation and Boltzmann transport, 2 runs (10 atoms, 9 bands): 3 s (134 irreducible k-points) and 5 s (306 irreducible k-points) on 4 vCPUs (AMD EPYC).", "Together these used 9.9 vCPU-minutes."]}}